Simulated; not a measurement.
{"formula": "EuCdB5O10", "space_group": "P2_1/c", "property": "Mössbauer parameters", "of": {"nucleus": "151Eu"}, "method": {"name": "r²SCAN", "program": "dft", "known_error": "In our tests its isomer shifts missed 26 measured ones by 1.3 mm/s on average, of a range of 14."}, "notes": ["The parameters are for atoms at rest. Velocities are for the γ ray of 21.54 keV. The coupling is eQVzz, for the ground level's tabulated quadrupole moment Q of +903 mb (Stone, IAEA, INDC(NDS)-0833, 2021).", "The isomer shift is against EuF₃, from the density at the nucleus by a straight line that is fitted to the measured shifts of 26 sites. It spreads the shifts of Eu(II) about half as widely again as they are measured. For Eu(III) it has held only in oxides and a fluoride. Beside Cl and Br, r²SCAN left that ion partly divalent, and its shift 4 mm/s too low. We haven't compared this nucleus's calculated couplings with measured ones.", "Spin–orbit coupling is left out, which can move the gradients at and beside Eu. In our tests it moved some heavy elements' by next to nothing, and Bi's in Bi₂Se₃ by over half.", "The gradients are those of the magnetic state, whose order, uneven filling of the orbitals or slight distortion can give a site a gradient or an asymmetry that the structure's symmetry forbids.", "The remaining notes are on the crystal's structure and ground state.", "r²SCAN puts Eu's filled 4f levels too high, which narrows the gap of a compound of divalent Eu or closes it, and its volume can be 5% too small. It also binds trivalent Eu too weakly, by about 0.6 eV for each Eu atom beyond its usual error, in our test against measurement.", "Beside the open 4f shell of trivalent Ce, Eu or Yb, the gap in r²SCAN usually opens at the 4f levels, and was 4 to 8 times too narrow in our tests on five oxides.", "r²SCAN can choose the wrong magnetic order, or give one to a crystal that really has none."], "caution": "The crystal's structure or ground state is in some doubt; see the notes after the results.", "values": {"sites": {"Eu": {"isomer_shift_mm_per_s": 0.1, "quadrupole_coupling_mm_per_s": null}}}, "structure": {"cell": {"a": 8.64, "b": 7.885, "c": 12.693, "beta": 131.22}, "sites": [["Eu", "4e", 0.0409, 0.1786, 0.2378], ["Cd", "4e", 0.4735, 0.5938, 0.8718], ["B", "4e", 0.0783, 0.6752, 0.5956], ["B", "4e", 0.1446, 0.6066, 0.9903], ["B", "4e", 0.2788, 0.0286, 0.0572], ["B", "4e", 0.3329, 0.5738, 0.2491], ["B", "4e", 0.4683, 0.1767, 0.9051], ["O", "4e", 0.0199, 0.7337, 0.9737], ["O", "4e", 0.1002, 0.1114, 0.9249], ["O", "4e", 0.1237, 0.5623, 0.8783], ["O", "4e", 0.1863, 0.7062, 0.2187], ["O", "4e", 0.2215, 0.535, 0.6376], ["O", "4e", 0.2898, 0.5335, 0.1182], ["O", "4e", 0.3059, 0.0813, 0.7977], ["O", "4e", 0.3329, 0.62, 0.5118], ["O", "4e", 0.4114, 0.1683, 0.4192], ["O", "4e", 0.4574, 0.1384, 0.1467]], "relaxed_in": "r²SCAN", "starting_structure": "a measured one from the Crystallography Open Database"}, "ground_state": {"method": "r²SCAN", "program": "dft", "energy_above_hull_meV_per_atom": 0, "magnetic_order": "ferromagnetic", "kind_of_order_is_decided_in_this_method": false}, "notes_on_the_results": {"notes": ["At Eu the calculation gives a quadrupole coupling eQVzz of +17.52 mm/s, from Vzz = +13.9 at 71° to its shortest bond (to O) and η = 0.87, with Vzz in 10²¹ V/m².", "No quadrupole coupling is given as a value, since the f shell isn't half full, and this calculation can't be relied on for which of its orbitals are filled.", "No hyperfine field is given, since in our tests at Eu and Gd its contact part was 3 to 8 times the whole measured field.", "The remaining notes are on the crystal's structure and ground state.", "Its Eu has a moment of about 6 μB, which marks it as trivalent, or nearly so. The real trivalent ion has no moment in its ground state, since its orbital moment, which is left out here, cancels its spin. r²SCAN also puts its one empty majority-spin 4f level at or just above the Fermi level, which closes any real gap or makes it far too narrow.", "The magnetic order is undecided, since the lowest states are too close to rank with confidence."]}, "run_times": {"this_property": ["r²SCAN single point with electric field gradients (68 atoms, 64 k-points, spin-polarised): 2.7 min on 16 vCPUs (AMD EPYC)."]}}